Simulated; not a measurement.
{"formula": "Ag5Cr2F12", "space_group": "C2/m", "property": "orbital make-up of the electronic states", "method": {"name": "r²SCAN+U (U = 1 eV on Cr), with Löwdin's projections of the states", "program": "our DFT code", "known_error": "In our tests on eleven compounds of Cr to Ni, VASP's U, which acts on other orbitals than our DFT code's, gave the d states 1 to 9 points more of the valence edge, in one made the lowest empty state another band's, and moved the d states' centre up by up to 0.4 eV and the anion's p down by up to 0.6 in the five where those were compared, while another choice of orbitals often changes a share by 10 to 60% of itself."}, "notes": ["Our DFT code projects the states on free atoms' orbitals, made orthogonal by Löwdin's method, and our own script averages over energy, so counts and shares are approximate.", "A shell's centre is the mean energy of the middle 80% of its filled states, over all its element's atoms, and its marks are the means around their 10% and 90% points. Its count includes its share of the bonds, so a formally empty shell has one too.", "What a shell has below the lowest energy that is counted, as in the 2s bands of N, O and F, is left out, so its count can be short.", "Energies are from the valence-band top, and states are counted down to −12 eV. A shell may have gaps between its marks, so its centre is a mean and needn't be a level. Weight in a distant band can pull a mark far out, and the centre too.", "The U lowers the filled states of the shell that it acts on and raises the empty ones, so these figures depend on its size.", "The shares of the highest filled and the lowest empty state are means over any states that are degenerate with them. Those within 0.3 eV can differ, since a flatter band nearby can outweigh that state.", "The rest of the states lies in shells that aren't named, such as most elements' outer s, or in no orbital, as between the atoms. Most metals' empty p shells aren't projected on, so their neighbours' counts and shares take in part of that weight.", "The remaining notes are on the crystal's structure and ground state.", "r²SCAN+U can choose the wrong magnetic order, or give one to a crystal that really has none."], "caution": "The crystal's structure or ground state is in some doubt; see the notes after the results.", "values": {"filled_shells": {"Ag 4d": {"electrons_per_atom": 9.8, "centre_eV": -1.3, "lower_mark_eV": -3.6, "upper_mark_eV": -0.5}, "Cr 3d": {"electrons_per_atom": 3.9, "centre_eV": -3.41, "lower_mark_eV": -6.7, "upper_mark_eV": -1.3}, "F 2p": {"electrons_per_atom": 5.6, "centre_eV": -4.61, "lower_mark_eV": -6.5, "upper_mark_eV": -2.2}}, "shares_within_0.3_eV_of_the_valence_band_top_percent": {"Ag 4d": 72, "F 2p": 26, "Cr 3d": 1, "the rest": 1}, "shares_within_0.3_eV_of_the_conduction_band_bottom_percent": {"Ag 4d": 61, "F 2p": 35, "the rest": 3}, "shares_of_the_highest_filled_state_percent": {"Ag 4d": 63, "F 2p": 35, "the rest": 1}, "shares_of_the_lowest_empty_state_percent": {"Ag 4d": 62, "F 2p": 34, "the rest": 4}}, "structure": {"cell": {"a": 12.905, "b": 6.003, "c": 7.413, "beta": 108.7}, "sites": [["Ag", "2a", 0, 0, 0], ["Ag", "4i", 0.3014, 0, 0.6885], ["Ag", "4i", 0.2879, 0, 0.1035], ["Cr", "4h", 0, 0.2507, 0.5], ["F", "4i", -0.005, 0, 0.3326], ["F", "4i", 0.5047, 0, 0.6722], ["F", "8j", 0.131, 0.2361, 0.0569], ["F", "8j", 0.153, 0.2606, 0.5739]], "relaxed_in": "r²SCAN+U (U = 1 eV on Cr)", "starting_structure": "a calculated one from the Alexandria database"}, "ground_state": {"method": "r²SCAN+U", "program": "our DFT code", "energy_above_hull_meV_per_atom": 51, "magnetic_order": "antiferromagnetic"}, "notes_on_the_results": {"notes": ["The remaining notes are on the crystal's structure and ground state.", "The crystal has moments on Ag, which has no U, and in our tests on such compounds the gap in r²SCAN+U was typically a third of HSE06's."]}, "run_times": {"this_property": ["Our DFT code, r²SCAN+U single point with density of states (38 atoms, 60 k-points, 432-point k-mesh for the density of states, spin-polarised): 7.2 min on 16 vCPUs (AMD EPYC)."]}}